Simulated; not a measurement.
{"material": "amorphous Ti₆₁La₃₁Si₈ oxide", "family": "optical oxide films and glasses", "design": {"base": "Ti", "second": "La", "second_percent": 31, "third": "Si", "third_percent": 8, "fourth": null, "fourth_percent": 0}, "nominal_atomic_percent": {"La": 10.9, "O": 64.85, "Si": 2.81, "Ti": 21.44}, "method": "One cell of this glass, which learned potentials quenched from the melt and DFT then relaxed. One cell's values scatter about the glass's. Springs kept the hot anions from pairing. So fast a quench leaves more disorder than a real glass has, and the composition may really crystallise or unmix. VASP then calculated the cells in r²SCAN+rVV10 at one k-point, without spin. A cell counts as relaxed if no force is over 0.15 eV/Å. A learned potential proposes how the ions follow a strain or a field, and directions in which it slides are pinned. That can leave one cell's modulus a fifth too high. The moduli are Voigt's averages, an upper bound. Neighbours are counted within 1.32 times the cation's usual distance to its three nearest anions, and their means are over the cations. The mean bond length averages each kind of bond's median. The formation energy is from the elements' crystals and molecules, whose runs had their own cutoff and k-meshes, with no correction. The electrons' responses are plain r²SCAN's. The spectrum is of independent electrons on a finer mesh, with the empty bands raised by HSE06's shift. Tauc's line is fitted where α is 30,000 to 200,000 per cm, and no gap is given where it ends well below the cells' lowest transitions. The index is at 633 nm, from ε∞ in a finite field, with that spectrum's dispersion.", "check_against_measurements": {"summary": "Against measurements on dense films and bulk glasses of oxides and oxynitrides, this method's mean error, and its root-mean-square error in a change, were: density 1% low and 5% (45 cases); Young's modulus 18% low and 21% (29 cases); index 1% high and 3% (34 cases); dielectric constant κ 3% low and 37% (76 cases); Tauc gap 13% low and 23% (31 cases, and 1 with no value). Over amorphous materials of all sorts, they were 1% high and 2% for 50 bond lengths, and 1% high and 13% for 53 coordination numbers. No formation energy or thermal conductivity was compared.", "properties": {"density": {"bar": "met", "least_change_taken_as_resolved": "12%"}, "Young's modulus": {"bar": "missed, with an error in a change of 21% (23% among films), against a bar of 11% and 64% for predicting no change", "least_change_taken_as_resolved": "26%"}, "refractive index": {"bar": "missed, with an error in a change of 4.1% among films, against a bar of 3.5% and 19% for predicting no change", "least_change_taken_as_resolved": "7%"}, "dielectric constant κ": {"bar": "missed, with an error in a change of 37% (45% among films), against a bar of 15% and 90% for predicting no change", "least_change_taken_as_resolved": "57%"}, "Tauc gap": {"bar": "missed, with an error in a change of 23%, against a bar of 9% and 39% for predicting no change", "least_change_taken_as_resolved": "26%"}, "mean bond length": {"bar": "missed, with an error in a change of 2.7% among films, against a bar of 2% and 22% for predicting no change", "least_change_taken_as_resolved": "4%"}, "mean coordination number": {"bar": "missed, with an error in a change of 13% (15% among films), against a bar of 10% and 69% for predicting no change", "least_change_taken_as_resolved": "17%"}}}, "known_limit": "In the comparison with measurements, five of nine films with much La or Zr had a calculated κ of 1.6 to 1.8 times the measured one, though two of LaLuO₃ had a third too little. So a rise in κ that comes from adding either may not be real.", "atoms_in_the_cell": {"La": 12, "O": 66, "Si": 3, "Ti": 21}, "density_g_per_cm3": 4.727, "youngs_modulus_gpa": 100.996, "mean_coordination": 6.056, "mean_bond_length_angstrom": 2.165, "formation_energy_ev_per_atom": -3.495, "static_dielectric_constant": 21.37, "refractive_index": 2.139, "tauc_gap_ev": 4.471, "bulk_modulus_gpa": 99.452, "shear_modulus_gpa": 37.947, "electronic_dielectric_constant": 4.38, "hse06_gap_between_levels_at_gamma_ev": 4.155, "failures": [], "structure_from_the_learned_potential": {"cubic_cell_side_angstrom": 11.028, "positions_angstrom": {"La": [[2.804, 1.706, 0.84], [6.161, 8.58, 9.052], [5.75, 8.634, 4.045], [9.924, 10.872, 5.043], [9.461, 3.119, 7.322], [2.535, 7.507, 8.181], [8.788, 9.174, 1.027], [4.98, 3.01, 7.082], [6.374, 2.742, 10.739], [1.717, 0.207, 7.954], [0.047, 4.302, 3.241], [1.677, 8.006, 3.738]], "O": [[3.481, 4.964, 3.359], [0.285, 1.633, 6.592], [7.184, 6.717, 7.934], [5.856, 10.46, 2.154], [10.12, 10.275, 10.14], [2.939, 5.114, 8.528], [2.766, 2.411, 7.75], [5.668, 4.223, 9.092], [2.293, 1.933, 4.905], [6.962, 10.151, 10.809], [10.786, 7.925, 0.376], [4.692, 7.221, 2.12], [5.799, 10.998, 4.704], [8.209, 7.051, 2.257], [5.953, 5.147, 3.737], [8.33, 1.05, 6.403], [7.206, 1.988, 2.912], [3.218, 4.085, 5.651], [8.073, 9.412, 3.659], [0.636, 3.879, 7.936], [9.889, 2.196, 9.706], [8.5, 4.256, 3.112], [2.404, 8.672, 1.379], [8.385, 3.326, 0.71], [9.177, 0.52, 1.196], [1.005, 10.92, 0.725], [3.516, 10.99, 6.206], [8.384, 7.892, 9.878], [9.182, 5.633, 6.894], [4.68, 9.157, 0.077], [4.943, 0.83, 0.128], [9.032, 4.782, 9.428], [10.414, 6.423, 4.369], [5.77, 0.418, 7.418], [1.173, 10.332, 4.64], [0.242, 4.058, 5.445], [3.5, 3.331, 10.294], [7.491, 6.995, 4.997], [1.527, 9.355, 9.342], [1.335, 1.696, 9.895], [7.332, 1.945, 8.599], [1.224, 7.311, 6.234], [5.305, 2.65, 4.568], [9.906, 5.364, 0.951], [10.723, 2.511, 1.099], [7.971, 10.186, 8.181], [1.989, 3.058, 2.563], [1.238, 6.119, 2.104], [9.678, 8.477, 5.663], [1.979, 7.138, 10.523], [5.63, 8.968, 6.448], [3.743, 5.542, 0.566], [9.935, 1.909, 3.642], [10.278, 7.574, 8.186], [10.452, 8.751, 2.991], [5.492, 5.284, 6.433], [4.515, 6.992, 9.692], [10.632, 10.252, 7.415], [3.732, 1.089, 3.066], [0.767, 4.494, 10.541], [3.755, 7.137, 5.106], [7.547, 3.875, 5.75], [4.73, 3.245, 1.913], [3.51, 9.526, 3.825], [3.962, 9.637, 8.237], [6.473, 5.098, 0.919]], "Si": [[7.411, 0.621, 7.656], [4.757, 10.215, 6.927], [5.577, 10.43, 0.553]], "Ti": [[1.892, 3.439, 9.169], [9.679, 9.408, 8.58], [8.148, 5.331, 1.655], [8.999, 2.046, 2.161], [1.146, 9.103, 0.059], [4.232, 5.1, 9.78], [3.758, 7.573, 0.622], [10.505, 6.939, 6.157], [1.456, 3.041, 6.264], [9.108, 7.899, 3.863], [0.657, 6.219, 0.471], [3.334, 3.017, 3.742], [4.827, 5.074, 1.988], [9.997, 3.762, 10.71], [7.302, 5.834, 6.268], [5.633, 0.941, 3.35], [4.293, 5.506, 4.997], [2.807, 11.027, 4.467], [8.827, 6.483, 8.747], [10.67, 0.953, 10.969], [6.898, 3.609, 4.085]]}}, "structure_relaxed_by_dft": {"cubic_cell_side_angstrom": 11.023, "positions_angstrom": {"La": [[2.777, 1.723, 0.862], [6.168, 8.566, 9.058], [5.77, 8.629, 4.033], [9.933, 10.89, 5.053], [9.463, 3.12, 7.314], [2.54, 7.515, 8.178], [8.761, 9.17, 1.03], [4.991, 2.993, 7.074], [6.354, 2.738, 10.733], [1.722, 0.221, 7.954], [0.025, 4.311, 3.222], [1.693, 7.994, 3.739]], "O": [[3.487, 4.957, 3.359], [0.277, 1.638, 6.576], [7.186, 6.706, 7.927], [5.84, 10.455, 2.152], [10.112, 10.277, 10.146], [2.932, 5.121, 8.532], [2.784, 2.415, 7.755], [5.649, 4.204, 9.076], [2.338, 1.914, 4.956], [6.953, 10.154, 10.798], [10.777, 7.923, 0.365], [4.709, 7.212, 2.123], [5.815, 11.002, 4.711], [8.215, 7.046, 2.258], [5.952, 5.141, 3.726], [8.326, 1.054, 6.406], [7.196, 1.995, 2.897], [3.203, 4.091, 5.646], [8.072, 9.407, 3.622], [0.65, 3.868, 7.923], [9.891, 2.181, 9.7], [8.495, 4.258, 3.103], [2.402, 8.653, 1.385], [8.37, 3.327, 0.705], [9.178, 0.519, 1.197], [1.02, 10.92, 0.714], [3.511, 10.954, 6.21], [8.38, 7.861, 9.894], [9.187, 5.63, 6.883], [4.669, 9.148, 0.071], [4.91, 0.829, 0.124], [9.042, 4.766, 9.408], [10.41, 6.434, 4.362], [5.767, 0.4, 7.411], [1.178, 10.326, 4.633], [0.256, 4.057, 5.422], [3.494, 3.337, 10.306], [7.486, 6.994, 4.992], [1.506, 9.355, 9.334], [1.344, 1.705, 9.89], [7.305, 1.944, 8.602], [1.222, 7.335, 6.233], [5.297, 2.66, 4.555], [9.9, 5.358, 0.946], [10.707, 2.521, 1.107], [7.977, 10.182, 8.192], [1.969, 3.051, 2.608], [1.236, 6.109, 2.099], [9.667, 8.481, 5.655], [1.978, 7.136, 10.516], [5.625, 8.94, 6.444], [3.73, 5.546, 0.568], [9.916, 1.9, 3.651], [10.263, 7.579, 8.174], [10.458, 8.758, 2.973], [5.491, 5.28, 6.421], [4.518, 6.987, 9.692], [10.634, 10.253, 7.411], [3.726, 1.096, 3.074], [0.759, 4.49, 10.527], [3.745, 7.134, 5.097], [7.545, 3.867, 5.749], [4.728, 3.24, 1.896], [3.52, 9.512, 3.828], [3.963, 9.61, 8.249], [6.463, 5.111, 0.907]], "Si": [[7.406, 0.616, 7.661], [4.753, 10.187, 6.932], [5.561, 10.427, 0.547]], "Ti": [[1.909, 3.44, 9.181], [9.687, 9.407, 8.584], [8.136, 5.334, 1.647], [8.995, 2.043, 2.157], [1.14, 9.102, 0.059], [4.231, 5.106, 9.775], [3.758, 7.569, 0.626], [10.5, 6.945, 6.151], [1.459, 3.055, 6.274], [9.127, 7.911, 3.852], [0.652, 6.216, 0.463], [3.329, 3.011, 3.769], [4.816, 5.071, 1.983], [9.986, 3.754, 10.704], [7.305, 5.827, 6.259], [5.634, 0.945, 3.348], [4.286, 5.505, 4.995], [2.811, 11.015, 4.466], [8.824, 6.476, 8.745], [10.658, 0.947, 10.961], [6.9, 3.61, 4.076]]}}, "run_times": ["melt and quench on the learned potential PET-MAD-S 1.6 (with VASP's single points, to correct its pressure), 6 runs (97 to 102 atoms): 6,515 to 10,805 s each on 4 vCPUs (AMD EPYC).", "r²SCAN+rVV10 relaxation in VASP, 6 runs (97 to 102 atoms): 587 to 2,002 s each on 16 vCPUs (AMD EPYC).", "r²SCAN response to a field in VASP, 4 runs (97 to 102 atoms): 2,626 to 3,857 s each on 16 vCPUs (AMD EPYC).", "r²SCAN+rVV10 force constants in VASP, 4 runs (97 to 102 atoms): 743 to 1,261 s each on 16 vCPUs (AMD EPYC, Intel Xeon).", "r²SCAN+rVV10 elastic constants in VASP, 6 runs (97 to 102 atoms): 1,671 to 2,525 s each on 16 vCPUs (AMD EPYC, Intel Xeon).", "HSE06 levels in VASP, 4 runs (97 to 102 atoms): 330 to 512 s each on 16 vCPUs (AMD EPYC, Intel Xeon).", "r²SCAN optical spectrum in VASP, 4 runs (97 to 102 atoms): 1,124 to 1,497 s each on 16 vCPUs (AMD EPYC, Intel Xeon)."]}